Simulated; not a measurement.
{"formula": "RbK2AgBr5", "space_group": "Cmc2_1", "property": "relaxed structure and formation energy", "method": {"name": "r²SCAN+rVV10", "program": "dft"}, "notes": ["A learned potential took the relaxation's first steps, and DFT finished it. No distortion of lower symmetry was looked for, except any that an order of spins or orbitals brings, so the crystal may be unstable against one.", "The hull is built from a list of measured and predicted phases of these elements, in the same method. Most of those were relaxed by a learned potential and then loosely by DFT, which in a few left the potential's cell as it was.", "In our tests the cohesive energies of 22 transition metals missed by 0.4 eV per atom on average, and a compound carries its elements' errors in proportion.", "A label such as K1 counts that element's sites, in the structure's order.", "The formation energy is relative to bcc Rb, bcc K, fcc Ag and solid Br₂.", "Our list of phases has no other structure of this formula, so none was compared.", "A non-collinear magnetic order, of which none was calculated, may be lower.", "Its gap is called direct or indirect in the zone of the magnetic cell, which is twice as large as the crystal's primitive cell and folds its bands.", "r²SCAN+rVV10 can choose the wrong magnetic order, or give one to a crystal that really has none."], "caution": "Some of these results are doubtful; see the notes after them.", "values": {"formation_energy_eV_per_atom": -1.392, "energy_above_hull_meV_per_atom": 67, "cohesive_energy_eV_per_atom": 2.87, "band_gap_eV": 0.32, "gap_is_direct": false, "least_direct_gap_eV": 0.34, "density_g_per_cm3": 3.76, "volume_Å3_per_atom": 32.89, "magnetic_order": "antiferromagnetic", "kind_of_order_is_decided_in_this_method": true, "net_moment_μB_per_formula_unit": 0.0, "dimensions_of_bonding": 3, "is_polar": true, "nearest_neighbours_Å": {"Ag–Br": 2.62, "K–Br": 3.24, "Rb–Br": 3.36}, "neighbours": {"Rb": "7 Br (6 at 3.36 to 3.40 and 1 at 4.20 Å) and 1 K at 4.15 Å", "K1": "8 Br at 3.34 to 3.41 Å", "K2": "7 Br at 3.24 to 3.73 Å [1 more Br at 4.45 Å]", "Ag": "5 Br at 2.62 to 2.72 Å [AgBr₅ trigonal bipyramid]", "Br1": "2 Ag at 2.72 Å (115° apart), 1 Rb at 3.38 Å and 2 K at 3.41 and 3.73 Å", "Br2": "3 K (2 at 3.29 and 1 at 3.35 Å) and 3 Rb (2 at 3.40 and 1 at 4.20 Å)", "Br3": "1 Ag at 2.62 Å, 2 Rb at 3.36 Å and 2 K at 3.38 Å", "Br4": "1 Ag at 2.68 Å, 1 Rb at 3.38 Å and 4 K (2 at 3.41 and 2 at 3.50 Å)", "Br5": "1 Ag at 2.63 Å and 4 K (2 at 3.24 and 2 at 3.34 Å)"}, "lowest_mixture_of_other_formulas": [{"formula": "RbAgBr3", "space_group": "P4mm", "share_of_atoms": 0.556, "formation_energy_eV_per_atom": -1.043, "structure_is_from": "the Materials Project"}, {"formula": "KBr", "space_group": "Fm-3m", "share_of_atoms": 0.444, "formation_energy_eV_per_atom": -1.979, "structure_is_from": "the Materials Project"}], "energy_above_that_mixture_meV_per_atom": 67}, "structure": {"cell": {"a": 4.593, "b": 19.563, "c": 13.176}, "sites": [["Rb", "4a", 0, 0.2192, 0], ["K", "4a", 0, 0.0978, 0.3258], ["K", "4a", 0, 0.1302, 0.714], ["Ag", "4a", 0, 0.477, 0.5733], ["Br", "4a", 0, 0.0477, 0.9688], ["Br", "4a", 0, 0.2687, 0.3103], ["Br", "4a", 0, 0.354, 0.6513], ["Br", "4a", 0, 0.3915, 0.0167], ["Br", "4a", 0, 0.4816, 0.2633]], "relaxed_in": "r²SCAN+rVV10", "before_relaxation": {"source": "a calculated one from the Alexandria database", "space_group": "Cmc2_1", "cell": {"a": 4.696, "b": 19.851, "c": 13.859}, "sites": [["Rb", "4a", 0, 0.2133, 0], ["K", "4a", 0, 0.0981, 0.3303], ["K", "4a", 0, 0.1324, 0.7198], ["Ag", "4a", 0, 0.4814, 0.5802], ["Br", "4a", 0, 0.0411, 0.9773], ["Br", "4a", 0, 0.2678, 0.3196], ["Br", "4a", 0, 0.3576, 0.6503], ["Br", "4a", 0, 0.3885, 0.0261], ["Br", "4a", 0, 0.4803, 0.2664]]}}, "notes_on_the_results": {"notes": ["Through its 5 Br, Ag shares corners with 2 Ag (Ag–Br–Ag 115°). That count leaves out Rb and K.", "In r²SCAN+rVV10, a gap as narrow as this crystal's is often half the real one, or less."], "on_the_method": {"known_error": "On compounds with a large volume per atom in our tests, it missed measured formation enthalpies by 0.06 eV per atom and volumes by 1.7% on average. Its competing phases and elements may have used any of our builds. Put on one zero, their energies agreed within 0.13 meV per atom in nine of ten, but about one magnetic run in fifty ended in another state."}}, "run_times": {"relaxation_and_ground_state": ["The learned potential PET-MAD, first guess at the structure, which DFT may not use (18 atoms): 17 s on 4 vCPUs (AMD EPYC).", "r²SCAN+rVV10 single point (18 atoms, 20 k-points, spin-polarised): 44 s on 4 vCPUs (Intel Xeon).", "r²SCAN+rVV10 single point, 15 runs: from 16 s (18 atoms, 81 k-points, light settings) to 7.1 min (36 atoms, 96 k-points, spin-polarised) on 16 vCPUs (Intel Xeon), summing to 20 min.", "r²SCAN+rVV10 relaxation (18 atoms, 81 k-points, spin-polarised, 5 steps): 78 s on 16 vCPUs (Intel Xeon).", "r²SCAN+rVV10 single point with band energies, 2 runs (36 atoms, 96 k-points, spin-polarised): 4.8 min (bands at 37 k-points) and 14 min (bands at 58 k-points) on 16 vCPUs (Intel Xeon).", "Together these used 11 vCPU-hours."]}}